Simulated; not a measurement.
{"what": "Modifying a surface, as before an etch: added H, on bare Al(100)", "coverage": "1 H atom in the cell, which is 0.8 per nm², or 1/16 for each (1×1) cell of the unreconstructed face", "series": "The coverage changes, through 1, 4, 8, 12, 16, 24 and 32 in the cell.", "method": "Plane-wave PAW DFT in our DFT code, with a smooth cutoff centred on 570 eV, a Γ-centred 3×3 mesh, a dipole correction, and Gaussian smearing of 0.2 eV, extrapolated to zero. Slabs and gases were relaxed in r²SCAN+rVV10. RPBE and rev-vdW-DF2 are single points on the r²SCAN+rVV10 structures and lattice, and of those only rev-vdW-DF2 has dispersion. The cell keeps the untreated lattice, so a modified layer can be strained. Energies have no zero-point, thermal or spin–orbit terms, and none is a barrier. Each slab's energy had a search for lower electronic states, spin-polarised ones included. Each gas is the lowest of a few shapes, in each functional's own lowest spin, which needn't be the measured ground state.", "starting_surface": "Al₈₀, over 127.3 Å². The slab was cut from the bulk crystal, with 5 atomic layers. The lowest 2 are held at the bulk's places.", "search": "Basin hopping with short anneals, on the learned potentials PET-MAD-XS and PET-MAD-S (1.6), which have no spin, tried 8,171 structures, with the added atoms on the surface, in its bonds and beneath it. The lowest structures with other added elements were also tried here, first on a learned potential. The surface's own atoms could move, but none was added or lost. A structure didn't count if a molecule had come off (but for a hydride that hydrogen bonds hold), if two like added atoms had bonded, if one lay among the held atoms, or if it stood over 6 Å above the starting top. DFT calculated 4 of them and relaxed 2, with PET-MAD-S choosing the optimiser's steps. DFT ranked them without spin, apart from the few that had a search for lower states. The lowest in this cell needn't be the real surface's form, nor one that it can reach.", "known_errors": "This kind's check against measurements passed for structures, and missed for energies and levels. In r²SCAN+rVV10, 25 bond lengths of adatoms on metals, Si and Ge were off by a mean 1.3% (0.03 Å), and the commonest site was right in all 30 layers, though for I on Ni(100) the lowest structure was a rebuilt one, and not the measured overlayer. It overbound H, O, Cl and I on metals by a mean 12% of the bond to the free atom (0.41 eV in 14 cases, against a mark of 8%), and by 28% in the four with a halogen. On those 14, rev-vdW-DF2 erred by 12% and RPBE by 5%. They take the lowest calculated coverage, which can be below the measured one. In r²SCAN+rVV10, eight changes of a work function, ionisation energy or electron affinity were off by a mean 38% (0.51 eV, against a mark of 25%), and 11 of 12 measured signs were right. The largest error was 87% (2.6 eV), for O on diamond, where the search found a rebuilt layer that the real surface needn't have. Against nine measured enthalpies of reactions among main-group gases, the bare electronic energies were off by a mean 2% (0.16 eV) in r²SCAN+rVV10, 8% in RPBE, 5% in rev-vdW-DF2 and 2% in HSE06. Against four of tungsten's fluorides, which also lack spin–orbit coupling, r²SCAN+rVV10 overbound by a mean 7% (0.9 eV). Removal energies haven't been checked against measurements, and aren't etch rates. They can jump by several eV between coverages, with how well the hole heals. Of about 1,600 whose remaining atoms another calculation also reached, a fifth were over 10% lower with the rest in its lowest known form. RPBE's removal energies can be far below the others'. In one test each on Si, TiN and HfO₂, relaxing the slabs in RPBE at its own volume raised them by 1, 5 and 19% (up to 0.65 eV), which closed under a fifth of that difference. A second search, twice as hard and from another seed, ended over 0.05 eV a cell above or below the first in 3 of 78 plain overlayers, and in 33 of 76 rebuilt layers. Those 33 differed by a median 3% of the mean reaction energy (0.04 eV), and four by over 10%. On the same structures and one k-point, VASP differed from our DFT code by a mean 0.7% in both 173 reaction energies (0.01 eV) and 100 removal energies (0.03 eV).", "lowest_structure_in_r²SCAN+rVV10": "The added atoms lie on the surface, and break none of its back bonds.", "reaction_energies_eV (negative is downhill)": [{"reaction": "1/2 H₂(g) → H(surface)", "mean_from_the_starting_surface": {"r²SCAN+rVV10": 0.04, "RPBE": 0.21, "rev-vdW-DF2": 0.08}, "methods_on_its_sign": "they agree"}, {"reaction": "H(g) → H(surface)", "mean_from_the_starting_surface": {"r²SCAN+rVV10": -2.3, "RPBE": -2.08, "rev-vdW-DF2": -2.35}, "methods_on_its_sign": "they agree"}], "taking_off_an_atom": {"about": "The energy to take one atom of the surface into the gas, alone or with ligands from within 5 Å. PET-MAD-S ranked up to 12 unlike atoms that have enough within that reach, mostly with only their own and the nearest others, and DFT relaxed what the easiest of those left behind. That had no further search, so each value is an upper bound on its reaction's energy in this cell. A lone atom was taken from a modified site. Bonds and moves are net changes, since a like atom can drop into the hole. Only these products were tried.", "from_this_surface": [{"leaves_as": "Al(g)", "its_unpaired_electrons_in_r²SCAN+rVV10": 1, "energy_eV": {"r²SCAN+rVV10": 4.22, "RPBE": 3.54, "rev-vdW-DF2": 3.73}, "methods_on_the_sign": "they agree", "bonds_cut": {"Al–Al": 8, "Al–H": 1}, "atoms_tried": 1, "largest_move_of_the_rest_Å": 1.0}], "from_the_starting_surface": [{"leaves_as": "Al(g)", "its_unpaired_electrons_in_r²SCAN+rVV10": 1, "energy_eV": {"r²SCAN+rVV10": 4.15, "RPBE": 3.53, "rev-vdW-DF2": 3.69}, "methods_on_the_sign": "they agree", "bonds_cut": {"Al–Al": 8}, "atoms_tried": 1, "largest_move_of_the_rest_Å": 0.09}]}, "the_modified_layer": {"about": "All in r²SCAN+rVV10, as means over each group. For the surface's own atoms, two numbers are the values before and after the modification. Bonds are judged by distance. A back bond joins two of the starting surface's atoms, other than H and terminal groups, and counts as broken once it's 25% longer or another atom has gone into it. ICOHP (more negative for a stronger covalent bond, and not a bond energy) and the bond order ICOBI come from our DFT code's own, still provisional projection, and compare only between bonds of the same elements. Bader's charges are left out where their basins are in doubt. Löwdin's depend on the projection, and show only trends.", "added_atoms": [{"atoms": "1 H, bonded to 2 Al", "height_over_those_Å": 1.04, "Bader_charge_e": -0.86, "Löwdin_charge_e": -0.1, "H–Al": {"length_Å": 1.769, "ICOHP_eV": -3.08, "ICOBI": 0.41}}], "lowest_and_highest_added_atom_over_the_starting_top_Å": [1.03, 1.03], "mean_distance_to_the_nearest_like_added_atom_Å": {"H": 11.28}, "the_surface's_atoms": [{"atoms": "2 Al, bonded to 1 H of the added atoms", "rise_Å": 0.0, "Bader_charge_e": [0.0, 0.47], "change_of_Löwdin_charge_e": 0.1, "back_bonds_an_atom": {"before": 8.0, "kept": 8.0}, "kept_back_bonds": {"to": "Al", "length_Å": [2.839, 2.848], "ICOHP_eV": [-2.06, -1.88], "ICOBI": [0.32, 0.286]}}], "broken_back_bonds_in_the_cell": 0}, "levels_eV": {"work_function_before_and_after": {"r²SCAN+rVV10": [4.42, 4.41], "RPBE": [4.24, 4.23], "rev-vdW-DF2": [4.44, 4.43]}, "its_change": {"r²SCAN+rVV10": -0.01, "RPBE": -0.01, "rev-vdW-DF2": -0.01}}, "other_structures": {"others_that_r²SCAN+rVV10_relaxed_to_within_0.01_to_0.2_eV_a_cell": 0, "some_with_other_sites_or_bonds (which needn't be the next lowest)": [{"r²SCAN+rVV10_energy_above_this_one_eV_a_cell": 0.24, "added_atoms": "1 H bonded to 1 Al. Broken bonds of the surface's own: 7. New ones: 3."}]}, "structure": {"about": "Relaxed in r²SCAN+rVV10, in Cartesian Å, and without its 48 deepest atoms.", "cell": [[11.281, 0.0, 0.0], [0.0, 11.281, 0.0], [0.0, 0.0, 27.0]], "added": ["H 5.64 9.87 11.09"], "others": ["Al 9.87 9.87 10.06", "Al 1.41 9.87 10.06", "Al 4.21 9.87 10.05", "Al 7.07 9.87 10.05", "Al 9.87 4.23 10.05", "Al 1.41 4.23 10.05", "Al 4.23 4.23 10.05", "Al 7.05 4.23 10.05", "Al 1.41 1.41 10.05", "Al 9.87 7.05 10.05", "Al 9.87 1.41 10.05", "Al 1.41 7.05 10.05", "Al 4.22 1.43 10.04", "Al 7.06 1.43 10.04", "Al 4.22 7.03 10.04", "Al 7.06 7.03 10.04", "Al 5.64 11.28 8.02", "Al 5.64 8.46 8.02", "Al 0.00 0.00 8.00", "Al 11.28 8.46 8.00", "Al 0.00 2.82 8.00", "Al 0.00 5.64 8.00", "Al 5.64 2.82 8.00", "Al 5.64 5.64 8.00", "Al 8.46 2.82 8.00", "Al 2.82 2.82 8.00", "Al 8.46 5.64 8.00", "Al 2.82 5.64 8.00", "Al 2.81 0.01 8.00", "Al 8.48 0.01 8.00", "Al 8.48 8.46 8.00", "Al 2.80 8.46 8.00"]}, "run_times": ["r²SCAN+rVV10 relaxation of the starting surface in our DFT code, with other functionals' single points (80 atoms): 483 s on 16 vCPUs (AMD EPYC).", "r²SCAN+rVV10 relaxations of a gas in our DFT code, with other functionals' single points, 3 runs (1 to 2 atoms): 29 to 1,029 s each on 8 vCPUs (AMD EPYC).", "relaxations with the treatment undone, on the learned potential PET-MAD-S (1.6): 37 s on 32 vCPUs (AMD EPYC 9755).", "r²SCAN+rVV10 relaxations of the surfaces that products leave behind, in our DFT code, with other functionals' single points, 2 runs (79 to 80 atoms): 446 to 721 s each on 32 vCPUs (AMD EPYC 9755, Intel Xeon).", "basin hopping on the learned potentials PET-MAD-XS and PET-MAD-S (1.6), 2 runs (81 atoms): 519 to 882 s each on 16 vCPUs (AMD EPYC, Intel Xeon).", "r²SCAN+rVV10 relaxations of a coverage's candidates in our DFT code, with other functionals' single points (81 atoms): 825 s on 32 vCPUs (Intel Xeon).", "relaxations with a learned potential, and not DFT (81 atoms): 1 s on one shared H100."]}